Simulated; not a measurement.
{"formula": "SrSeO3", "space_group": "P2_1/m", "property": "point defect", "of": {"defect": "Y on Sr's site"}, "method": {"name": "r²SCAN supercell at one k-point, searched from several starting structures in PBEsol, corrected for its size, and set against HSE06's band edges", "program": "VASP 6.6.1, with our DFT code for the band edges and the permittivity, and pydefect 0.10.1 for the correction", "known_error": "Twenty donors' levels were 0.15 eV from measured ones on average, but the seven deeper than 0.1 eV were 0.4 off and the worst 1.4; formation energies were 0.5 eV off for Schottky and Frenkel pairs, nearly all in halides, and a like calculation of neutral oxygen vacancies was 0.8 eV off."}, "notes": ["Charges from +1 to −1 were calculated, in a supercell of 60 atoms whose images lie 10.5 Å apart. There, at one mean-value k-point, away from Γ, VASP relaxed eleven defect structures with PBEsol, and then, with r²SCAN, the best at each charge that the defect held. A relaxation stops, often at its first step in the second functional, once it is predicted to gain under 4 meV more in the first or 8 meV in the second, and that gain is counted. One that runs out of steps may have up to 50 meV left. The size correction (after Kumagai and Oba) uses a static permittivity of 7.7 to 18.5 by axis.", "The remaining notes are on the crystal's structure and ground state.", "The gap in r²SCAN is typically 20 to 30% too narrow, by our tests."], "caution": "Some of these results are doubtful; see the notes after them.", "structure": {"cell": {"a": 4.469, "b": 5.476, "c": 6.55, "beta": 107.23}, "sites": [["Sr", "2e", 0.1563, 0.25, 0.2997], ["Se", "2e", 0.4326, 0.25, 0.8422], ["O", "2e", 0.8275, 0.25, 0.8899], ["O", "4f", 0.3222, 0.0103, 0.6708]], "relaxed_in": "r²SCAN", "starting_structure": "a measured one from the Crystallography Open Database"}, "values": {"host_band_gap_eV": 5.15, "stable_charges": [1, 0, -1], "transition_levels": [{"charges": "+1/0", "above_valence_band_eV": 3.48, "below_conduction_band_eV": 1.67, "kind": "electron localised at the defect"}, {"charges": "0/-1", "above_valence_band_eV": null, "below_conduction_band_eV": null}], "formation_energy_with_fermi_level_at_valence_band_top_eV": {"+1": -1.74, "0": 1.74, "-1": 5.47}, "formation_energy_with_fermi_level_in_mid_gap_eV": 0.84, "growth_for_these_energies": {"favours_the_defect": "most", "chemical_potentials_from_elements_at_0_K_eV": {"Y": -7.38, "Sr": -5.67}, "in_equilibrium_with": ["elemental Se", "solid Y₂O₃ from the Materials Project", "solid Y₂(SeO₃)₃ (structure by analogy)"]}, "unpaired_electrons": {"+1": 0, "0": 1, "-1": 0}, "capture_of_a_carrier": {"charge_before": 0, "captures": "hole", "zero_phonon_line_eV": 3.48, "relaxation_energy_eV": 2.09, "mean_phonon_energy_meV": 43, "huang_rhys_factor": 48.2, "classical_barrier_to_nonradiative_capture_eV": 0.23, "emission_peak_if_radiative_eV": 1.39, "emission_width_at_300_K_eV": 0.86}}, "ground_state": {"method": "r²SCAN", "program": "our DFT code", "energy_above_hull_meV_per_atom": 0, "magnetic_order": "none"}, "notes_on_the_results": {"notes": ["Aligned by the mean electrostatic potential, HSE06's valence-band top lies 0.60 eV below r²SCAN's, and its conduction-band bottom 0.34 eV above r²SCAN's, whose gap is 4.21 eV with the supercell's settings. Unless it is said below, a deep level stays put while those edges move, so its depth changes by that edge's shift.", "At the level (+1/0) the electron is localised in an antibonding orbital around one Se (one with 3 O neighbours). Its energy is taken from the orbital that it fills, in the distorted cell with that orbital empty, since r²SCAN would spread it out, and moves with the conduction-band bottom from r²SCAN to HSE06. The level (0/−1) isn't settled, since if the localised electron comes out too deep, it comes out too near the conduction band. The crossing (+1/−1) doesn't depend on that, and lies 3.60 eV above the valence-band top.", "At a charge of +1, it has 7 O at 2.34 to 2.43 Å, where Sr had 9 O at 2.62 to 3.02 Å (of which 2 O are now 3.43 to 3.55 Å away). At a charge of −1, it has 7 O at 2.01 to 2.56 Å, where Sr had 9 O at 2.62 to 3.02 Å (of which 2 O are now 3.24 to 3.71 Å away), and lies 0.3 Å off the site, and one O atom has moved 0.7 Å off its site. At a charge of 0 the defect has the localised electron. 43% of its orbital is on one Se, with 40% in all on three O nearby. The Se's 3 bonds to O, of 1.70 to 1.72 Å, lengthen by between 0.02 and 0.43 Å. The Se moves 0.40 Å relative to those neighbours.", "At a charge of 0 the defect can capture a hole from the valence-band top, which frees 3.48 eV. The atoms then move, by 7.3 amu^½ Å in mass-weighted distance, and give 2.09 eV to phonons, so the emission peaks at 1.39 eV. Of that relaxation, 0.37 eV is the correction for the cell's size, mostly for the ions' polarisation beyond it. The motion and its forces are only those within the cell. By the forces that set off that motion, the phonons' mean energy is 43 meV, and so the Huang–Rhys factor is 48. That makes the band 0.71 eV wide at half its height in the cold, and 0.86 eV at 300 K. The two states' parabolas cross 0.23 eV up, which is the classical barrier to capture without light. Any error in HSE06's gap passes into these energies. Stiff modes rule the phonons' mean energy, so the Huang–Rhys factor is a lower bound. The hole is taken from its band's edge, though by this method it first traps itself in this crystal, by 0.60 eV, which would lower the zero-phonon line by as much. In our tests in GaN, this method's emission peaks were 0.15 to 0.9 eV too low.", "By this method an electron also traps itself in the perfect crystal, by 0.86 eV, so no more than the rest of its depth binds it to the defect.", "These numbers aren't settled, and are only for information. Counted from the valence-band top, the runs put the level (0/−1) at 3.73 eV.", "O₂ is taken as no richer than at 1000 K and 1 bar, and all else is at 0 K. With the Fermi level less than 1.74 eV above the valence-band top its energy is below zero, so it would form until it had pushed the Fermi level back.", "The charge 0 is stable by only 0.12 eV, which is within this method's error, so it may not be stable at all. Only the nearest neighbours are listed, so longer bonds may be left out. Where Y has a partly filled d shell, its levels are less sure, since r²SCAN misplaces such a shell. HSE06 often makes so wide a gap too narrow, by a few tenths of an eV or, in the widest, by over 2 eV, so levels may lie further from one edge or both than is given, and one just inside the true gap may be missed. The edges' error also passes into the formation energies of charged states, and of those with a shallow or localised carrier."]}, "run_times": {"this_property": ["Our DFT code, r²SCAN single point (10 atoms, 60 k-points): 7 s on 4 vCPUs (AMD EPYC).", "Our DFT code, HSE06 single point with band energies (10 atoms, 36 k-points, bands at 2 k-points): 23 s on 16 vCPUs (AMD EPYC).", "Our DFT code, r²SCAN single point with band energies (10 atoms, 144 k-points, bands at 4 k-points): 6 s on 4 vCPUs (AMD EPYC).", "Our DFT code, r²SCAN DFPT Γ-point phonons, permittivity and Born charges with their ground state (10 atoms, 60 k-points, further k-points of its own for the field's response): 18 s on 16 vCPUs (AMD EPYC).", "pydefect, finite-size charge corrections, 18 runs: 2 to 4 s each on 4 vCPUs, summing to 41 s.", "Its runs, timed or not, include those on the perfect crystal, and any on an element, but not those behind its hull of competing phases."]}}